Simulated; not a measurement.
{"formula": "CaLaFe2O6", "space_group": "Pmn2_1", "property": "relaxed structure and formation energy", "method": {"name": "r²SCAN+U (U = 2.5 eV on Fe)", "program": "dft", "known_error": "On oxides and halides with a U in our tests, it missed measured formation enthalpies by 0.03 eV per atom and volumes by 1% on average. Its competing phases and elements may have used any of our builds. Put on one zero, their energies agreed within 0.13 meV per atom in nine of ten, but about one magnetic run in fifty ended in another state."}, "notes": ["A learned potential took the relaxation's first steps, and DFT finished it. No distortion of lower symmetry was looked for, except any that an order of spins or orbitals brings, so the crystal may be unstable against one.", "The hull is built from a list of measured and predicted phases of these elements, in the same method. Most of those were relaxed by a learned potential and then loosely by DFT, which in a few left the potential's cell as it was.", "The energies of the metals with a U, and of O₂, F₂ and Cl₂, each have a shift that is fitted to measured formation enthalpies.", "The states at the Fermi level are averaged over about 0.1 eV.", "A label such as O1 counts that element's sites, in the structure's order.", "The formation energy is relative to fcc Ca, double hcp La, Fe's fitted energy and O₂'s fitted energy.", "The relaxed crystal is itself among the listed phases, one from the Materials Project.", "r²SCAN+U can choose the wrong magnetic order, or give one to a crystal that really has none."], "caution": "Some of these results are doubtful; see the notes after them.", "values": {"formation_energy_eV_per_atom": -2.531, "energy_above_hull_meV_per_atom": 8, "band_gap_eV": 0.0, "states_at_fermi_level_per_eV_per_atom": 0.12, "unenhanced_sommerfeld_coefficient_mJ_per_K2_per_mol_of_atoms": 0.29, "density_g_per_cm3": 5.58, "volume_Å3_per_atom": 11.51, "magnetic_order": "ferromagnetic", "kind_of_order_is_decided_in_this_method": false, "net_moment_μB_per_formula_unit": 9.0, "dimensions_of_bonding": 3, "is_polar": true, "nearest_neighbours_Å": {"Fe–O": 1.96, "Ca–O": 2.38, "La–O": 2.42}, "neighbours": {"Ca": "10 O (8 at 2.38 to 2.71 and 2 at 3.07 to 3.10 Å) [2 more O at 3.28 Å]", "La": "10 O at 2.42 to 3.05 Å [2 more O at 3.17 Å]", "Fe": "6 O (2 at 1.96, 3 at 1.97 and 1 at 1.98 Å) [FeO₆ octahedron]", "O1": "2 Fe at 1.97 Å (156° apart), 1 Ca at 2.38 Å and 2 La at 2.57 and 2.98 Å", "O2": "2 Fe at 1.96 Å (159° apart), 1 La at 2.42 Å and 2 Ca at 2.47 and 3.07 Å", "O3": "2 Fe at 1.97 and 1.98 Å (156° apart), 1 Ca at 2.41 Å and 2 La at 2.64 and 2.73 Å", "O4": "2 Fe at 1.96 and 1.97 Å (160° apart), 1 La at 2.45 Å and 2 Ca at 2.59 and 2.71 Å"}, "shortest_distances_of_other_pairs_Å": {"Ca–Fe": 3.18, "La–Fe": 3.22, "Ca–La": 3.76, "Fe–Fe": 3.84}, "lowest_mixture_of_other_formulas": [{"formula": "CaFeO3", "space_group": "Pnma", "share_of_atoms": 0.5, "formation_energy_eV_per_atom": -2.231, "structure_is_from": "the Materials Project"}, {"formula": "LaFeO3", "space_group": "Pnma", "share_of_atoms": 0.5, "formation_energy_eV_per_atom": -2.848, "structure_is_from": "the Materials Project"}], "energy_above_that_mixture_meV_per_atom": 8}, "measured": ["Measured on CaLaFe2O6 (P-1): volume 12.11 Å³/atom (diffraction)."], "structure": {"cell": {"a": 7.706, "b": 5.479, "c": 5.45}, "sites": [["Ca", "2a", 0, 0.2104, 0], ["La", "2a", 0, 0.7232, 0.4864], ["Fe", "4b", 0.2493, 0.2505, 0.4914], ["O", "2a", 0, 0.2612, 0.5667], ["O", "2a", 0, 0.7657, 0.9279], ["O", "4b", 0.2105, 0.4638, 0.2057], ["O", "4b", 0.216, 0.9698, 0.2707]], "relaxed_in": "r²SCAN+U (U = 2.5 eV on Fe)", "before_relaxation": {"source": "a calculated one from the Materials Project", "space_group": "Pmn2_1", "cell": {"a": 7.812, "b": 5.523, "c": 5.521}, "sites": [["Ca", "2a", 0, 0.2136, 0], ["La", "2a", 0, 0.7223, 0.4842], ["Fe", "4b", 0.2492, 0.2499, 0.4901], ["O", "2a", 0, 0.2636, 0.5696], ["O", "2a", 0, 0.7667, 0.9191], ["O", "4b", 0.2081, 0.4673, 0.2074], ["O", "4b", 0.2116, 0.9721, 0.2683]]}}, "notes_on_the_results": {"notes": ["Through its 10 O, Ca shares faces with 2 La and 4 Fe, edges with 4 La and 4 Fe, and corners with 8 Ca. Through its 10 O, La shares faces with 2 Ca and 4 Fe, edges with 4 Ca and 4 Fe, and corners with 8 La. Through its 6 O, Fe shares faces with 2 Ca and 2 La, edges with 2 Ca and 2 La, and corners with 6 Fe (Fe–O–Fe 156 to 160°).", "Another structure of this formula, in space group P-1, lies 1 meV per atom above the crystal, which counts as a tie, and has nearly the same volume.", "The magnetic order is undecided, since the lowest states are too close to rank with confidence.", "Occupations of the d shells' natural orbitals, out of 1 for each spin, with U = 2.5 eV on Fe: Fe, majority 1.00 × 3, 0.94, 0.93 and minority 0.27 × 2, 0.13, 0.12 × 2.", "The electrons with a U may settle in several states, and this is the lowest that a search found in this cell.", "Its electrons could fill whole bands, but these overlap the next by at least 1.43 eV.", "The crystal comes out as a metal with its U, which suits insulators: a U favours moments, and an order of charges or orbitals that would open a gap can be missed."]}, "run_times": {"relaxation_and_ground_state": ["r²SCAN+U single point, 10 runs (20 atoms): from 15 s (24 k-points, spin-polarised, light settings) to 35 s (96 k-points, spin-polarised, light settings) on 4 vCPUs (AMD EPYC), summing to 4.2 min.", "r²SCAN+U single point, 17 runs (spin-polarised): from 14 s (20 atoms, 90 k-points, light settings) to 2.4 min (40 atoms, 210 k-points) on 16 vCPUs, summing to 9.2 min.", "r²SCAN+U search for the lowest filling of the orbitals, 2 runs (20 atoms, 18 k-points, spin-polarised, light settings): 24 to 48 s each on 4 vCPUs (AMD EPYC).", "r²SCAN+U relaxation, 5 runs (spin-polarised): from 44 s (20 atoms, 200 k-points, 5 steps) to 3.5 min (40 atoms, 210 k-points, 6 steps) on 16 vCPUs, summing to 9.3 min.", "r²SCAN+U single point with band energies, 2 runs (20 atoms, 420 k-points, spin-polarised): 41 s (bands at 4 k-points) and 91 s (bands at 172 k-points) on 16 vCPUs (AMD EPYC).", "Together these used 5.9 vCPU-hours."]}}